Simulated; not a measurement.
{"formula": "MgWFe4", "space_group": "F-43m", "property": "magnetocrystalline anisotropy and orbital moments", "method": {"name": "r²SCAN with spin–orbit coupling, by second variation with a local stand-in for r²SCAN's exchange–correlation kernel in the spins' response", "program": "dft", "known_error": "We haven't tested its orbital moments against measurements."}, "notes": ["Orbital moments are means over a site's atoms, within atomic spheres, in second variation, and positive where parallel to the atom's spin.", "The finest k-mesh has 512 points, with 55 empty bands and a smearing of 0.1 eV.", "The remaining notes are on the crystal's structure and ground state.", "r²SCAN puts the magnetic metals Cr, Fe and Co too low in energy beside many of their compounds, so one that has been made can seem unstable, most of all where that element is among its competing phases.", "The magnetic orders were compared without spin–orbit coupling, which is strong on W, and can change which is lowest.", "r²SCAN can give a metal moments that are too large, or that the real one lacks, and can choose the wrong order."], "structure": {"cell": {"a": 6.791}, "sites": [["Mg", "4a", 0, 0, 0], ["W", "4c", 0.25, 0.25, 0.25], ["Fe", "16e", 0.6254, 0.6254, 0.6254]], "relaxed_in": "r²SCAN", "starting_structure": "a calculated one from the Alexandria database"}, "values": {"anisotropy_constant_MJ_per_m3": null, "spin_magnetisation_T": 1.16, "orbital_moments_μB": {"spins along a": {"W": -0.003, "Fe": 0.057}}}, "ground_state": {"method": "r²SCAN", "program": "dft", "energy_above_hull_meV_per_atom": 199, "magnetic_order": "ferrimagnetic"}, "notes_on_the_results": {"notes": ["Spin–orbit coupling is added to the collinear state by second variation. In r²SCAN the spin moments within atomic spheres are Mg −0.10, W −1.01, Fe 2.40 μB.", "The crystal and its order are cubic, so to second order in the coupling no direction is favoured. The fourth-order constant that is left isn't calculated. In a metal it is usually some hundredths of a MJ/m³, but can be much more where an atom has a large orbital moment."]}, "run_times": {"this_property": ["r²SCAN single point with force-theorem magnetic anisotropy (6 atoms, 8×8×8 k-mesh, spin-polarised): 60 s on 4 vCPUs (Intel Xeon)."]}}